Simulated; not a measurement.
{"formula": "ZrS2", "space_group": "C2/m", "property": "electric field gradients and quadrupole couplings", "method": {"name": "r²SCAN", "program": "dft", "known_error": "In our tests on 74 crystals, 83 quadrupole couplings of various elements lay typically 10% from the measured ones, and within 25% four times in five, though small ones can be far off."}, "notes": ["The gradients are for atoms at rest. Vzz is the tensor's principal value of largest size. A coupling is the size of eQVzz/h, for the isotope's tabulated quadrupole moment Q (Stone, IAEA, INDC(NDS)-0833, 2021). A site's number counts its element's sites in the structure's order.", "The remaining notes are on the crystal's structure and ground state.", "The gap in r²SCAN is typically 20 to 30% too narrow, by our tests."], "structure": {"cell": {"a": 18.897, "b": 3.716, "c": 5.953, "beta": 90.71}, "sites": [["Zr", "2a", 0, 0, 0], ["Zr", "4i", 0.3349, 0, 0.4908], ["S", "4i", 0.1113, 0, 0.7432], ["S", "4i", 0.219, 0, 0.2685], ["S", "4i", 0.4445, 0, 0.7673]], "relaxed_in": "r²SCAN", "starting_structure": "a calculated one from the Open Quantum Materials Database"}, "values": {"sites": {"Zr1": {"Vzz_1e21_V_per_m2": 5.15, "asymmetry": 0.36, "isotope": "91Zr", "quadrupole_coupling_size_MHz": 21.9, "highest_NQR_line_MHz": 6.42}, "Zr2": {"Vzz_1e21_V_per_m2": 2.67, "asymmetry": 0.33, "isotope": "91Zr", "quadrupole_coupling_size_MHz": 11.4, "highest_NQR_line_MHz": 3.34}, "S1": {"Vzz_1e21_V_per_m2": 1.84, "asymmetry": 0.38, "Vzz_axis": "towards a neighbouring Zr", "isotope": "33S", "quadrupole_coupling_size_MHz": 3.08, "highest_NQR_line_MHz": 1.58}, "S2": {"Vzz_1e21_V_per_m2": 0.43, "asymmetry": 0.47, "Vzz_axis": "at 89° to its shortest bond (to Zr)", "isotope": "33S", "quadrupole_coupling_size_MHz": 0.728, "highest_NQR_line_MHz": 0.377}, "S3": {"Vzz_1e21_V_per_m2": 2.24, "asymmetry": 0.45, "Vzz_axis": "towards a neighbouring Zr", "isotope": "33S", "quadrupole_coupling_size_MHz": 3.76, "highest_NQR_line_MHz": 1.94}}}, "ground_state": {"method": "r²SCAN", "program": "dft", "energy_above_hull_meV_per_atom": 55, "magnetic_order": "none"}, "notes_on_the_results": {"notes": ["By Löwdin's projections, S1's p orbital along the axis of Vzz holds 1.54 electrons, and the two across it 1.60 each on average; S2's p orbital along the axis of Vzz holds 1.54 electrons, and the two across it 1.54 each on average; S3's p orbital along the axis of Vzz holds 1.54 electrons, and the two across it 1.60 each on average. These counts move charge from anions to cations, so they compare only between sites with like neighbours, and to about 0.03 electron. In our tests an imbalance of under 0.2 electron followed the gradient poorly.", "The remaining notes are on the crystal's structure and ground state.", "The crystal lies 55 meV per atom above another structure of this formula, one from the Materials Project in space group P-3m1."]}, "run_times": {"this_property": ["r²SCAN single point with electric field gradients (9 atoms, 200 k-points): 10 s on 4 vCPUs (AMD EPYC).", "r²SCAN single point (9 atoms, 200 k-points): 18 s on 4 vCPUs (AMD EPYC).", "Together these used 1.9 vCPU-minutes."]}}